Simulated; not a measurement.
{"formula": "TbOCl", "space_group": "P4/nmm", "property": "Bader charges", "method": {"name": "r²SCAN, with Bader's analysis of the density", "program": "our DFT code", "known_error": "In our tests on ten compounds of lanthanides with 4f in the core, our DFT code's charge on the lanthanide was 0.03 to 0.08 e higher than VASP's, and no other element's differed by more."}, "notes": ["A Bader charge is not an oxidation state: in a salt it's usually smaller, and in an alloy it also counts how the atoms share the space.", "Our own script averages the atoms' charges, and gives any maximum of the density on a bond between two like atoms of a non-metal or metalloid to those atoms.", "The remaining notes are on the crystal's structure and ground state.", "Tb is calculated as trivalent, with its 4f electrons held in the core, so their moment and levels are left out. Its PAW file is pslibrary's, regenerated with an added f projector that was set by agreement with VASP.", "Tb's filled 4f level can really lie above the anions' bands, and narrow the gap greatly.", "The gap in r²SCAN is usually too narrow, unless a real 4f level lies inside it."], "structure": {"origin_choice": 2, "cell": {"a": 3.903, "c": 6.687}, "sites": [["Tb", "2c", 0.25, 0.25, 0.1687], ["O", "2a", 0.75, 0.25, 0], ["Cl", "2c", 0.25, 0.25, 0.6293]], "relaxed_in": "r²SCAN", "starting_structure": "a calculated one from the Open Quantum Materials Database"}, "values": {"mean_charges_e": {"Tb": 2.17, "O": -1.38, "Cl": -0.79}, "mean_basin_volumes_Å3": {"Tb": 14.4, "O": 11.9, "Cl": 24.6}}, "ground_state": {"method": "r²SCAN", "program": "our DFT code", "energy_above_hull_meV_per_atom": 0, "magnetic_order_without_4f_moments": "none"}, "run_times": {"this_property": ["Our DFT code, r²SCAN single point with Bader charges (6 atoms, 384 k-points): 7 s on 4 vCPUs (AMD EPYC)."]}}